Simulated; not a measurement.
{"formula": "YbCo6Ge6", "space_group": "P6/mmm", "property": "Bader charges", "method": {"name": "r²SCAN, with Bader's analysis of the density", "program": "our DFT code", "known_error": "In our tests on over 100 crystals, our DFT code's and VASP's mean charges of an element differed by 0.01 e in the median, and by about 0.3 e at most, in perchlorates, where our DFT code's match a calculation with all the electrons."}, "notes": ["Sites are numbered by element in the order of the structure's list, and are given only where an element's atoms differ by 0.05 e or more.", "A Bader charge is not an oxidation state: in a salt it's usually smaller, and in an alloy it also counts how the atoms share the space.", "Our own script averages the atoms' charges, and gives any maximum of the density on a bond between two like atoms of a non-metal or metalloid to those atoms.", "Electrons between the atoms, as in an electride, count as an atom's unless the density has a maximum there.", "The values leave out spin–orbit coupling.", "The remaining notes are on the crystal's structure and ground state.", "r²SCAN binds trivalent Yb too weakly, by about 0.6 eV for each Yb atom beyond its usual error, and divalent YbCl₂ by 0.4, in our tests against measurement. It also puts Yb's filled 4f levels too high, which narrows the gap of a compound of divalent Yb or closes it. r²SCAN puts the magnetic metals Cr, Fe and Co too low in energy beside many of their compounds, so one that has been made can seem unstable, most of all where that element is among its competing phases.", "A non-collinear magnetic order, of which none was calculated, may be lower.", "r²SCAN can give a metal moments that are too large, or that the real one lacks, and can choose the wrong order."], "caution": "The crystal's structure or ground state is in some doubt; see the notes after the results.", "structure": {"cell": {"a": 5.063, "c": 7.847}, "sites": [["Yb", "1a", 0, 0, 0], ["Co", "6i", 0.5, 0, 0.2517], ["Ge", "2c", "1/3", "2/3", 0], ["Ge", "2d", "1/3", "2/3", 0.5], ["Ge", "2e", 0, 0, 0.3444]], "relaxed_in": "r²SCAN", "starting_structure": "a calculated one from the Materials Project"}, "values": {"mean_charges_e": {"Yb": 1.35, "Co": -0.1, "Ge": -0.13}, "charges_of_unlike_sites_e": {"Ge1": -0.32, "Ge2": 0.08, "Ge3": -0.14}, "mean_basin_volumes_Å3": {"Yb": 13.6, "Co": 11.6, "Ge": 15.2}}, "ground_state": {"method": "r²SCAN", "program": "our DFT code", "energy_above_hull_meV_per_atom": 62, "magnetic_order": "antiferromagnetic"}, "notes_on_the_results": {"notes": ["The remaining notes are on the crystal's structure and ground state.", "In its magnetic order, a distortion strains the crystal by up to 1.0% and shifts atoms by up to 0.01 Å, which is averaged out in the structure that is given.", "Spin–orbit coupling takes the ground state's density of states at the Fermi level from 0.50 to 0.71 per eV per atom. So large a change may come from a sharp peak, and is then unreliable."]}, "run_times": {"this_property": ["Our DFT code, r²SCAN single point with Bader charges (13 atoms, 800 k-points, spin-polarised): 5.3 min on 16 vCPUs (AMD EPYC)."]}}